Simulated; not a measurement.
{"formula": "LaBiO3", "space_group": "R3c", "property": "large polarons", "method": {"name": "r²SCAN, by Fröhlich's model and Feynman's solution of it, from the band masses, the Born charges and the vibrations at Γ", "program": "dft", "known_error": "In our tests on six simple semiconductors and halides, the electrons' coupling lay within 20% of the value that follows from measurements in five (listed by Devreese, arXiv:cond-mat/0004497) and was half of it in CuCl (whose measured phonon we took from memory), and holes, edges of d or f bands and compounds of Pb, Bi or Po weren't tested."}, "notes": ["Spin–orbit coupling is left out. Where an edge is made of the levels of Bi, other than s levels, it can change that carrier's mass severalfold, and the other values change with the mass.", "Masses are in electron masses, at the polar phonons' energy from each band edge, and α is the Fröhlich coupling. The model leaves out short-range forces, which can trap a carrier whatever its α.", "Here k is in the reciprocal vectors of the cell that is given.", "The remaining notes are on the crystal's structure and ground state.", "With spin–orbit coupling a gap in r²SCAN is usually too narrow, so it needn't be nearer the real one than the gap without."], "values": {"electron_frohlich_coupling": 2.76, "electron_polaron_binding_meV": 175, "electron_polaron_mass_m_e": 2.5, "hole_frohlich_coupling": 4.23, "hole_polaron_binding_meV": 275, "hole_polaron_mass_m_e": 9.7, "mean_longitudinal_polar_phonon_meV": 61}, "structure": {"cell": {"a": 6.343, "c": 14.748}, "sites": [["La", "6a", 0, 0, 0], ["Bi", "6a", 0, 0, 0.2247], ["O", "18b", 0.0137, 0.27, 0.1279]], "relaxed_in": "r²SCAN", "starting_structure": "a calculated one from the Materials Project"}, "ground_state": {"method": "r²SCAN", "program": "dft", "energy_above_hull_meV_per_atom": 83, "magnetic_order": "none"}, "notes_on_the_results": {"notes": ["ε∞ is 5.09 and ε₀ is 23.4, and 1/ε∞ − 1/ε₀, as a mean over directions, is 0.153. The longitudinal polar modes that screen most lie between 46 and 68 meV.", "Electrons, at the zone-boundary point k = (0, 0.5, 1): the conductivity mass is 1.3, and α uses ⟨√m⟩² = 1.4. Summed over the polar modes, α is 2.76, and with a mean phonon of 61 meV the length √(ħ/2mω) is 6.6 Å. The polaron is bound by 175 meV, and its mass is 2.5. With the band's anisotropy, the coupling is taken to add to the polaron's mass as α = 3.21 would in a round band. By direction and band, the masses run from about 0.65 to 2.8 or more, so one mass stands for them only roughly.", "Holes, at a point near k = (0, 0, 1.34): the conductivity mass is 3.3, and α uses ⟨√m⟩² = 3.4, over 2 bands. Summed over the polar modes, α is 4.23, and with a mean phonon of 61 meV the length √(ħ/2mω) is 4.3 Å. The polaron is bound by 275 meV, and its mass is 9.7. The bands' mixing, which is left out, would make the polaron heavier. So heavy a carrier, with so short a length, may really be a small polaron, which this model doesn't describe. Another valley at a point near k = (0.36, 0.36, 0), 0.09 eV further from the gap, is left out.", "The remaining notes are on the crystal's structure and ground state.", "Without spin–orbit coupling, a wide gap in r²SCAN of an oxide of Bi is typically within about 10% of the measured edge of absorption."]}, "run_times": {"this_property": ["r²SCAN DFPT Γ-point phonons, permittivity and Born charges with their ground state (10 atoms, 4×4×4 k-mesh, further k-points of its own for the field's response): 52 s on 4 vCPUs (Intel Xeon 6975P-C).", "r²SCAN single point with band energies, 6 runs (10 atoms, 4×4×4 k-mesh): from 7 s (bands at 1 k-point) to 21 s (bands at 105 k-points) on 4 vCPUs (AMD EPYC), summing to 79 s.", "Together these used 8.7 vCPU-minutes."]}}